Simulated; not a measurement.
{"material": "amorphous Ge₅₀Se₃₀Te₂₀", "family": "selector and phase-change alloys", "design": {"base": "Ge", "second": "Te", "second_percent": 20, "third": "Se", "third_percent": 30, "fourth": null, "fourth_percent": 0}, "nominal_atomic_percent": {"Ge": 50.0, "Se": 30.0, "Te": 20.0}, "method": "One cell of this glass, which learned potentials quenched from the melt and DFT then relaxed. One cell's values scatter about the glass's. The melts were cooled under a load, which was chosen to bring six trial glasses near their measured densities. So fast a quench leaves more disorder than a real glass has, and the composition may really crystallise or unmix. VASP then calculated the cells in r²SCAN+rVV10 at one k-point, without spin. A cell counts as relaxed if no force is over 0.15 eV/Å. A learned potential proposes how the ions follow a strain or a field, and directions in which it slides are pinned. That can leave one cell's modulus a fifth too high. The moduli are Voigt's averages, an upper bound. Neighbours are counted within 0.4 Å of the sum of their covalent radii but not across four-membered rings, and their means are over the atoms. The mean bond length averages each kind of bond's median. The formation energy is from the elements' crystals and molecules, whose runs had their own cutoff and k-meshes, with no correction. The electrons' responses are plain r²SCAN's. The spectrum is of independent electrons on a finer mesh, with the empty bands raised by HSE06's shift. Tauc's line is fitted where α is 100,000 to 400,000 per cm. The index is at 1550 nm, from that spectrum alone. The index leaves out the defects' absorption, below the Tauc gap or under 0.25 eV in r²SCAN. A nearly gapless cell's index can be a fifth from the others'.", "check_against_measurements": {"summary": "Against measurements on chalcogenide films and glasses, this method's mean error, and its root-mean-square error in a change, were: density 3% low and 4% (32 cases, and 1 with no value); Young's modulus 14% low and 20% (32 cases); index 7% high and 11% (18 cases); dielectric constant κ 4% high and 24% (8 cases, and 2 with no value); Tauc gap 22% low and 29% (27 cases). Over amorphous materials of all sorts, they were 1% high and 2% for 50 bond lengths, and 1% high and 13% for 53 coordination numbers. Between like materials the Tauc gap did no better than predicting no change. There were too few cases to judge dielectric constant κ. No formation energy or thermal conductivity was compared.", "properties": {"density": {"bar": "met", "least_change_taken_as_resolved": "10%"}, "Young's modulus": {"bar": "missed, with an error in a change of 20%, against a bar of 13% and 44% for predicting no change", "least_change_taken_as_resolved": "22%"}, "refractive index": {"bar": "missed, with an error in a change of 11%, against a bar of 3.5% and 22% for predicting no change", "least_change_taken_as_resolved": "13%"}, "mean bond length": {"bar": "missed, with an error in a change of 2.7% among films, against a bar of 2% and 22% for predicting no change", "least_change_taken_as_resolved": "4%"}, "mean coordination number": {"bar": "missed, with an error in a change of 13% (15% among films), against a bar of 10% and 69% for predicting no change", "least_change_taken_as_resolved": "17%"}}, "failed": {"Tauc gap, between like materials": "an error in a change of 29%, against a bar of 9% and 24% for predicting no change"}}, "atoms_in_the_cell": {"Ge": 50, "Se": 30, "Te": 20}, "density_g_per_cm3": 4.865, "youngs_modulus_gpa": 24.074, "mean_coordination": 3.0, "mean_bond_length_angstrom": 2.538, "formation_energy_ev_per_atom": -0.051, "bulk_modulus_gpa": 18.91, "shear_modulus_gpa": 9.347, "failures": [], "structure_from_the_learned_potential": {"cubic_cell_side_angstrom": 14.194, "positions_angstrom": {"Ge": [[13.652, 5.542, 11.69], [4.671, 3.952, 8.729], [12.004, 6.213, 4.668], [8.848, 5.493, 0.236], [3.453, 4.939, 6.709], [7.181, 3.928, 5.774], [11.27, 3.23, 4.81], [14.145, 9.205, 13.993], [0.169, 2.053, 6.603], [1.988, 12.749, 12.156], [4.32, 6.239, 2.524], [7.398, 9.51, 10.108], [6.006, 7.314, 7.669], [0.499, 5.116, 9.565], [13.467, 5.274, 7.443], [13.706, 2.659, 1.902], [0.305, 8.87, 9.784], [11.434, 11.056, 1.234], [7.742, 1.58, 6.394], [4.592, 0.127, 0.633], [8.93, 4.37, 4.018], [6.704, 5.014, 7.881], [12.756, 8.155, 3.208], [5.825, 13.12, 10.892], [7.637, 12.272, 12.408], [14.054, 12.462, 8.771], [13.337, 1.314, 10.46], [2.47, 11.579, 1.958], [3.708, 14.132, 4.571], [7.054, 0.723, 0.582], [10.865, 10.875, 10.842], [2.923, 0.78, 2.308], [6.421, 11.521, 9.156], [7.17, 4.757, 11.73], [11.346, 5.51, 0.105], [8.086, 12.412, 7.659], [12.254, 7.815, 0.725], [9.209, 8.774, 8.56], [10.83, 6.725, 8.727], [6.201, 0.14, 5.028], [7.368, 5.296, 2.228], [6.439, 1.391, 10.205], [0.728, 12.617, 5.253], [2.901, 10.822, 9.438], [1.873, 3.062, 13.167], [2.858, 7.21, 12.304], [9.31, 13.987, 3.315], [12.22, 3.82, 12.61], [1.793, 9.247, 1.416], [10.121, 13.03, 0.396]], "Se": [[10.335, 9.159, 0.331], [2.019, 6.869, 9.354], [8.381, 0.523, 8.513], [10.501, 0.96, 1.326], [12.616, 7.464, 6.994], [13.355, 11.478, 14.105], [4.849, 1.615, 8.363], [4.515, 11.947, 0.828], [7.793, 9.917, 12.409], [12.208, 4.574, 2.13], [4.139, 11.482, 11.606], [13.226, 11.533, 10.782], [2.207, 0.245, 6.416], [9.638, 6.618, 4.538], [7.743, 12.422, 0.712], [0.944, 6.04, 13.482], [7.219, 1.236, 3.037], [5.447, 4.439, 1.104], [7.695, 6.818, 12.775], [11.817, 3.551, 7.276], [1.084, 13.541, 1.758], [0.42, 10.929, 7.098], [6.502, 7.287, 3.088], [1.99, 13.252, 9.628], [11.424, 2.862, 10.596], [1.414, 9.324, 12.06], [4.09, 7.241, 6.28], [9.95, 0.999, 5.448], [4.605, 11.15, 7.727], [7.68, 8.686, 6.693]], "Te": [[4.743, 3.525, 4.856], [8.521, 4.386, 9.53], [7.353, 12.006, 5.17], [1.395, 2.708, 9.608], [1.163, 8.046, 3.579], [10.404, 11.136, 8.028], [3.997, 8.269, 0.517], [8.523, 3.172, 13.272], [11.93, 10.639, 3.755], [5.406, 7.901, 10.133], [1.048, 4.779, 5.564], [3.452, 0.837, 12.579], [4.608, 4.27, 11.363], [13.18, 1.271, 4.132], [12.545, 0.203, 8.02], [2.164, 3.272, 1.871], [3.193, 11.501, 4.489], [12.137, 7.63, 11.05], [13.624, 1.721, 13.532], [10.046, 13.373, 11.894]]}}, "structure_relaxed_by_dft": {"cubic_cell_side_angstrom": 14.291, "positions_angstrom": {"Ge": [[13.789, 5.576, 11.712], [4.781, 3.962, 8.757], [11.941, 5.856, 4.161], [8.758, 5.838, 0.113], [3.503, 4.945, 6.818], [7.215, 3.987, 5.671], [11.294, 3.163, 4.869], [14.258, 9.214, 14.034], [0.074, 2.183, 6.581], [2.028, 12.863, 12.269], [4.315, 6.296, 2.653], [7.436, 9.588, 10.161], [6.106, 7.307, 7.704], [0.539, 5.119, 9.592], [13.597, 5.428, 7.47], [13.992, 3.747, 2.241], [0.359, 8.88, 9.832], [11.455, 11.06, 1.159], [7.762, 1.609, 6.398], [4.67, 14.174, 0.655], [8.904, 4.255, 3.767], [6.82, 4.994, 7.866], [12.659, 8.07, 3.078], [5.844, 13.318, 10.99], [7.637, 12.377, 12.485], [14.131, 12.588, 8.866], [13.459, 1.261, 10.684], [2.465, 11.533, 2.002], [3.797, 14.104, 4.62], [7.083, 0.646, 0.596], [10.963, 10.919, 11.031], [3.082, 0.592, 2.353], [6.501, 11.666, 9.271], [7.222, 4.763, 11.705], [11.223, 5.63, 14.261], [8.194, 12.519, 7.779], [12.341, 7.823, 0.565], [9.29, 8.801, 8.672], [10.974, 6.791, 8.777], [6.261, 0.088, 5.074], [7.385, 5.579, 2.216], [6.626, 1.458, 10.211], [0.753, 12.737, 5.286], [2.954, 10.955, 9.48], [2.059, 3.17, 13.574], [2.922, 7.237, 12.4], [9.35, 14.057, 3.321], [12.374, 3.94, 12.778], [1.712, 9.223, 1.472], [10.197, 13.076, 0.369]], "Se": [[10.432, 9.202, 0.105], [2.091, 6.881, 9.47], [8.504, 0.56, 8.514], [10.561, 0.893, 1.32], [12.7, 7.578, 7.078], [13.44, 11.484, 14.214], [4.996, 1.61, 8.378], [4.518, 11.792, 0.822], [7.784, 10.028, 12.481], [11.378, 4.417, 2.029], [4.19, 11.588, 11.649], [13.344, 11.528, 10.835], [2.233, 0.297, 6.343], [9.674, 6.38, 4.748], [7.823, 12.457, 0.678], [1.003, 6.024, 13.517], [7.228, 1.176, 3.052], [5.477, 4.638, 1.135], [7.688, 6.927, 12.54], [12.07, 3.571, 7.303], [1.166, 13.537, 1.837], [0.468, 11.074, 7.201], [6.436, 7.469, 3.25], [1.968, 13.388, 9.74], [11.477, 2.755, 10.933], [1.492, 9.356, 12.132], [4.163, 7.222, 6.326], [10.019, 0.942, 5.467], [4.679, 11.413, 7.801], [7.795, 8.696, 6.759]], "Te": [[4.726, 3.503, 4.932], [8.623, 4.298, 9.541], [7.469, 12.091, 5.3], [1.391, 2.698, 9.613], [0.959, 8.057, 3.632], [10.483, 11.216, 8.217], [3.928, 8.224, 0.577], [8.468, 3.341, 13.468], [11.743, 10.527, 3.673], [5.361, 8.052, 10.088], [1.131, 4.824, 5.642], [3.539, 0.808, 12.747], [4.654, 4.299, 11.354], [13.408, 1.652, 3.929], [12.578, 0.242, 8.23], [2.552, 3.079, 2.024], [3.183, 11.487, 4.561], [12.331, 7.722, 11.089], [13.81, 2.214, 14.185], [10.1, 13.446, 12.01]]}}, "run_times": ["melt and quench on a learned NEP in LAMMPS, and an anneal on PET-MAD-S 1.6, 6 runs (100 atoms): 834 to 2,490 s each on 4 vCPUs (AMD EPYC, Intel Xeon).", "r²SCAN+rVV10 relaxation in VASP, 6 runs (100 atoms): 626 to 1,611 s each on 16 vCPUs (AMD EPYC, Intel Xeon).", "r²SCAN response to a field in VASP, with no result: 5,858 s on 16 vCPUs (AMD EPYC).", "r²SCAN+rVV10 elastic constants in VASP, 6 runs (100 atoms): 623 to 1,196 s each on 16 vCPUs (AMD EPYC, Intel Xeon).", "HSE06 levels in VASP, 4 runs (100 atoms): 124 to 260 s each on 16 vCPUs (AMD EPYC, Intel Xeon).", "r²SCAN optical spectrum in VASP, 4 runs (100 atoms): 311 to 820 s each on 16 vCPUs (AMD EPYC, Intel Xeon).", "r²SCAN response to a field in VASP, 3 runs (100 atoms): 1,450 to 3,812 s each on 16 vCPUs (AMD EPYC, Intel Xeon).", "r²SCAN+rVV10 force constants in VASP, 3 runs (100 atoms): 392 to 765 s each on 16 vCPUs (AMD EPYC, Intel Xeon)."]}